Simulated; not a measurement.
{"formula": "Ba2MnAs2", "space_group": "Ibam", "property": "infrared spectrum", "method": {"name": "r²SCAN+rVV10, from the harmonic vibrations at Γ and the Born charges, with those charges from Berry phases, and with the electronic permittivity in PBEsol+U (U = 3.9 eV on Mn)", "program": "dft", "known_error": "In our tests of r²SCAN on 200 measured infrared and Raman lines of 41 crystals, half of the frequencies were within 1.6% and nine in ten within 7%, soft ones worst, but no intensity was compared with a measurement; none of those tests was on a magnet."}, "notes": ["By symmetry, the optical modes are 4Ag + 5B1g + 3B2g + 3B3g, seen in Raman spectra alone; 2B1u + 4B2u + 4B3u, seen in infrared spectra alone; and 2Au, seen in neither.", "Only a few kinds of bond are examined in naming a mode's motion, so it may also stretch others.", "The magnetic order has less symmetry than the atoms, and the modes are averaged over its domains, so any splitting that it causes is left out.", "The lines are at their harmonic, transverse frequencies. Stability away from Γ wasn't calculated. Intensities are areas, averaged over directions and for a mole of the formula as it's written. A relative one has the largest as 100, and is null where symmetry forbids the line. Brackets give the direction of the field that is absorbed. Only the main shares of the kinetic energy are given.", "The remaining notes are on the crystal's structure and ground state.", "Without a U, the gap in r²SCAN+rVV10 of a compound with moments on an open d shell can be several times too narrow.", "r²SCAN+rVV10 can choose the wrong magnetic order, or give one to a crystal that really has none."], "caution": "Some of these results are doubtful; see the notes after them.", "structure": {"cell": {"a": 6.999, "b": 13.451, "c": 6.474}, "sites": [["Ba", "8j", 0.1846, 0.3579, 0], ["Mn", "4a", 0, 0, 0.25], ["As", "8j", 0.2025, 0.1069, 0]], "relaxed_in": "r²SCAN+rVV10", "starting_structure": "a calculated one from the Alexandria database"}, "values": {"infrared_active_lines": 10, "strongest_line_cm-1": 99, "its_intensity_km_per_mol": 259, "total_intensity_km_per_mol": 1199, "highest_polar_longitudinal_frequency_cm-1": 221, "lines": [{"frequency_cm-1": 66, "symmetry": "B3u (∥ a)", "relative_intensity": 2, "raman_active": false, "kinetic_energy": "Ba 87%"}, {"frequency_cm-1": 70, "symmetry": "B3g", "relative_intensity": null, "raman_active": true, "kinetic_energy": "Ba 95%"}, {"frequency_cm-1": 73, "symmetry": "B1g", "relative_intensity": null, "raman_active": true, "kinetic_energy": "Ba 68%, As 32%"}, {"frequency_cm-1": 75, "symmetry": "B2u (∥ b)", "relative_intensity": 11, "raman_active": false, "kinetic_energy": "Ba 86%"}, {"frequency_cm-1": 76, "symmetry": "Ag", "relative_intensity": null, "raman_active": true, "kinetic_energy": "Ba 96%"}, {"frequency_cm-1": 77, "symmetry": "B1g", "relative_intensity": null, "raman_active": true, "kinetic_energy": "Ba 85%"}, {"frequency_cm-1": 84, "symmetry": "Au", "relative_intensity": null, "raman_active": false, "kinetic_energy": "Ba 96%"}, {"frequency_cm-1": 89, "symmetry": "B1g", "relative_intensity": null, "raman_active": true, "kinetic_energy": "As 62%, Ba 34%"}, {"frequency_cm-1": 92, "symmetry": "B2g", "relative_intensity": null, "raman_active": true, "kinetic_energy": "Ba 95%"}, {"frequency_cm-1": 94, "symmetry": "Ag", "relative_intensity": null, "raman_active": true, "kinetic_energy": "Ba 73%, As 27%"}, {"frequency_cm-1": 99, "symmetry": "B3u (∥ a)", "relative_intensity": 84, "raman_active": false, "kinetic_energy": "As 68%, Ba 32%"}, {"frequency_cm-1": 99, "symmetry": "B1u (∥ c)", "relative_intensity": 100, "raman_active": false, "kinetic_energy": "Ba 43%, As 41%, Mn 16%"}, {"frequency_cm-1": 104, "symmetry": "B2u (∥ b)", "relative_intensity": 10, "raman_active": false, "kinetic_energy": "As 91%"}, {"frequency_cm-1": 113, "symmetry": "B2g", "relative_intensity": null, "raman_active": true, "kinetic_energy": "As 64%, Mn 36%"}, {"frequency_cm-1": 114, "symmetry": "Ag", "relative_intensity": null, "raman_active": true, "kinetic_energy": "As 69%, Ba 31%"}, {"frequency_cm-1": 116, "symmetry": "B3g", "relative_intensity": null, "raman_active": true, "kinetic_energy": "As 70%, Mn 28%"}, {"frequency_cm-1": 124, "symmetry": "B2u (∥ b)", "relative_intensity": 62, "raman_active": false, "kinetic_energy": "Ba 51%, As 36%"}, {"frequency_cm-1": 131, "symmetry": "B1g", "relative_intensity": null, "raman_active": true, "kinetic_energy": "As 59%, Mn 30%"}, {"frequency_cm-1": 132, "symmetry": "B3u (∥ a)", "relative_intensity": 22, "raman_active": false, "kinetic_energy": "As 67%, Ba 21%"}, {"frequency_cm-1": 155, "symmetry": "Au", "relative_intensity": null, "raman_active": false, "kinetic_energy": "As 96%"}, {"frequency_cm-1": 173, "symmetry": "Ag", "relative_intensity": null, "raman_active": true, "kinetic_energy": "As 100%", "motion": "stretches Mn–As"}, {"frequency_cm-1": 185, "symmetry": "B2g", "relative_intensity": null, "raman_active": true, "kinetic_energy": "Mn 61%, As 34%", "motion": "stretches Mn–As"}, {"frequency_cm-1": 190, "symmetry": "B3g", "relative_intensity": null, "raman_active": true, "kinetic_energy": "Mn 70%, As 26%", "motion": "stretches Mn–As"}, {"frequency_cm-1": 193, "symmetry": "B1u (∥ c)", "relative_intensity": 96, "raman_active": false, "kinetic_energy": "Mn 73%, As 27%", "motion": "stretches Mn–As"}, {"frequency_cm-1": 209, "symmetry": "B2u (∥ b)", "relative_intensity": 43, "raman_active": false, "kinetic_energy": "Mn 64%, As 35%", "motion": "stretches Mn–As"}, {"frequency_cm-1": 210, "symmetry": "B3u (∥ a)", "relative_intensity": 35, "raman_active": false, "kinetic_energy": "Mn 69%, As 28%", "motion": "stretches Mn–As"}, {"frequency_cm-1": 213, "symmetry": "B1g", "relative_intensity": null, "raman_active": true, "kinetic_energy": "Mn 59%, As 38%", "motion": "stretches Mn–As"}]}, "ground_state": {"method": "r²SCAN+rVV10", "program": "dft", "energy_above_hull_meV_per_atom": 0, "magnetic_order": "antiferromagnetic"}, "notes_on_the_results": {"notes": ["HSE06 gave no electronic permittivity. One of its runs stopped before its end. So PBEsol stood in for HSE06, with a U of 3.9 eV on Mn. In our tests PBEsol+U's value was 8 to 34% above HSE06's in seven magnets, and 81% in one with a narrow gap, so it doesn't compare well with another crystal's in HSE06.", "The second strongest line, at 193 cm⁻¹, is 96% as strong as the strongest, so a small error could make them change places.", "The Born charges, as means over directions and each element's atoms, are 2.62 for Ba, 1.14 for Mn and −3.20 for As. A line's dipole needn't follow from the mean Born charges, since their principal values run from 0.80 to 1.67 for Mn and from −3.65 to −2.37 for As."]}, "run_times": {"this_property": ["r²SCAN+rVV10 finite-difference Γ-point phonons with their ground state (20 atoms, 50 k-points, spin-polarised): 14 min on 16 vCPUs (Intel Xeon).", "r²SCAN+rVV10 single point with Berry-phase polarisation, 20 runs (20 atoms, 6×6×6 k-mesh, spin-polarised): 90 s to 8.1 min each on 16 vCPUs, summing to 1.7 h.", "HSE06 single point (20 atoms, 25 k-points, spin-polarised): 2.1 min on 16 vCPUs (Intel Xeon).", "HSE06 DFPT permittivity and Born charges with their ground state, unfinished (20 atoms, 25 k-points, spin-polarised): 10 h on 32 vCPUs (Intel Xeon).", "PBEsol+U single point (20 atoms, 25 k-points, spin-polarised): 22 s on 4 vCPUs (AMD EPYC).", "PBEsol+U single point (20 atoms, 72 k-points, spin-polarised): 19 s on 16 vCPUs (Intel Xeon).", "PBEsol+U single point with band energies, 2 runs (20 atoms, 72 k-points, spin-polarised): 26 s (bands at 5 k-points) and 78 s (bands at 89 k-points) on 16 vCPUs (Intel Xeon).", "PBEsol+U DFPT permittivity and Born charges with their ground state (20 atoms, 72 k-points, further k-points of its own for the field's response, spin-polarised): 12 min on 16 vCPUs (Intel Xeon).", "Together these used 355 vCPU-hours."]}}